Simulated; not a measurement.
{"formula": "La3BiTe2", "space_group": "Immm", "property": "band gap", "method": {"name": "HSE06, without phonons or spin–orbit coupling", "program": "dft", "known_error": "In our tests HSE06 closed several narrow gaps, of up to 0.3 eV, and an optical one of 0.75 eV. A zero can also be false where the real crystal has a lower symmetry."}, "notes": ["The calculation keeps the crystal's symmetry, so it could miss a gap that needs orbitals or charges to order, or atoms to pair."], "values": {"band_gap_eV": 0.0, "band_gap_with_spin_orbit_eV": null}, "structure": {"cell": {"a": 4.622, "b": 6.52, "c": 13.786}, "sites": [["La", "2a", 0, 0, 0], ["La", "4i", 0, 0, 0.3337], ["Bi", "2d", 0.5, 0, 0.5], ["Te", "4j", 0.5, 0, 0.1667]], "relaxed_in": "r²SCAN+rVV10", "starting_structure": "a calculated one from the Alexandria database"}, "ground_state": {"method": "r²SCAN+rVV10", "program": "dft", "energy_above_hull_meV_per_atom": 0, "band_gap_eV": 0.0, "band_gap_with_spin_orbit_eV": 0.0, "magnetic_order": "none"}, "notes_on_the_results": {"notes": ["HSE06 with spin–orbit coupling wasn't run, since so plain a metal would have no gap with it either."]}, "run_times": {"this_property": ["HSE06 single point with band energies (6 atoms, 72 k-points, bands at 8 k-points): 20 s on 16 vCPUs (AMD EPYC)."]}}